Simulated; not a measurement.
{"formula": "KReF6", "space_group": "R-3m", "property": "electric field gradients and quadrupole couplings", "method": {"name": "r²SCAN", "program": "dft", "known_error": "In our tests on 74 crystals, none a known magnet or with a U, 83 quadrupole couplings lay typically 10% from the measured ones, but small ones can be far off, and in four salts with nearly degenerate d orbitals Fe's Mössbauer splittings were mostly 1.6 to 3 times too large."}, "notes": ["The gradients are for atoms at rest. Vzz is the tensor's principal value of largest size. A coupling is the size of eQVzz/h, for the isotope's tabulated quadrupole moment Q (Stone, IAEA, INDC(NDS)-0833, 2021). The gradients are calculated with harder PAW data than usual, which can change the gradients at elements other than Re by about a tenth.", "Spin–orbit coupling is left out, which can move the gradients at and beside Re. In our tests it moved some heavy elements' by next to nothing, and Bi's in Bi₂Se₃ by over half.", "The remaining notes are on the crystal's structure and ground state.", "The magnetic orders were compared without spin–orbit coupling, which is strong on Re, and can change which is lowest.", "r²SCAN can choose the wrong magnetic order, or give one to a crystal that really has none."], "caution": "The crystal's structure or ground state is in some doubt; see the notes after the results.", "structure": {"cell": {"a": 7.534, "c": 7.429}, "sites": [["K", "3a", 0, 0, 0], ["Re", "3b", 0, 0, 0.5], ["F", "18h", 0.1161, 0.8839, 0.6523]], "relaxed_in": "r²SCAN", "starting_structure": "a calculated one from the Alexandria database"}, "values": {"sites": {"K": {"Vzz_1e21_V_per_m2": 1.41, "asymmetry": 0.25, "isotope": "39K", "quadrupole_coupling_size_MHz": 2.05, "highest_NQR_line_MHz": 1.04}, "Re": {"Vzz_1e21_V_per_m2": 32.3, "asymmetry": 0.66, "Vzz_axis": "at 49° to its shortest bond (to F)", "isotope": "187Re", "quadrupole_coupling_size_MHz": 1517, "highest_NQR_line_MHz": 425}, "F": {"Vzz_1e21_V_per_m2": 10.0, "asymmetry": 0.38}}}, "ground_state": {"method": "r²SCAN", "program": "dft", "energy_above_hull_meV_per_atom": 0, "magnetic_order": "ferromagnetic", "kind_of_order_is_decided_in_this_method": false}, "notes_on_the_results": {"notes": ["By Löwdin's projections, Re's d orbitals hold 4.42 electrons, and dxy + dx²−y² − (dxz + dyz)/2 − dz² is +0.49, with z along the axis of Vzz. These counts move charge from anions to cations, so they compare only between sites with like neighbours, and to about 0.03 electron. A positive imbalance makes Vzz more positive, but uneven p orbitals, which aren't counted, often outweigh it.", "The gradients are those of the magnetic state, whose order, uneven filling of the orbitals or slight distortion can give a site a gradient or an asymmetry that the structure's symmetry forbids. Where it makes a site's atoms differ, the largest is given. Vzz runs from +9.1 to +10.0 at F. An NQR line leaves out the hyperfine field of that order, which would split it.", "The remaining notes are on the crystal's structure and ground state.", "The magnetic order is undecided, since the lowest states are too close to rank with confidence.", "A distortion to a lower symmetry strains the crystal by up to 2.2% and shifts atoms by up to 0.03 Å, which is averaged out in the structure that is given.", "Without a U, the gap in r²SCAN of a compound with moments on an open d shell can be several times too narrow."]}, "run_times": {"this_property": ["r²SCAN single point with electric field gradients (8 atoms, 360 k-points, spin-polarised, 800 eV cutoff): 37 s on 16 vCPUs (Intel Xeon).", "r²SCAN single point (8 atoms, 360 k-points, spin-polarised): 31 s on 16 vCPUs (Intel Xeon).", "Together these used 18 vCPU-minutes."]}}